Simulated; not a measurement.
{"material": "amorphous Zr₂Al₂O₇", "defect": "Ti in place of Zr", "method": "These results are calculated by density functional theory, in the hybrid HSE06 unless a key names another functional. The film is modelled by 6 periodic cells, with no surface, which were chosen from 8 for a low energy and a wide gap. First the learned potential PET-MAD-S 1.6 quenched them from the melt at about 60 K/ps, with springs to keep hot anions from pairing. r²SCAN then aged each by keeping whichever of over 100 local disturbances lowered it, and r²SCAN+rVV10 relaxed it to zero stress. Plain r²SCAN then relaxed its atoms once more. Each site is a random Zr atom of a cell. The film only relaxes about the defect, and isn't melted or annealed with it, so an impurity that was there during growth may be bonded otherwise. Our plane-wave PAW DFT code relaxed each charge at fixed volume and spin, first in r²SCAN (500 eV) from distorted starts and from the neighbouring charges' structures, and then in HSE06 (450 eV) from the best of those, at Γ. Spin–orbit coupling and zero-point motion are left out. Charged cells have Kumagai and Oba's correction, and vertical levels that of Gake et al., both in our own code, with the film's dielectric constants from perturbation theory in r²SCAN, at Γ in one to three of its cells.", "known_error": "In our tests, mostly on vacancies, H and main-group guests in oxides and nitrides, a site's thermodynamic level in HSE06 moved by 0.05 eV in VASP at the same structures (root mean square), by 0.2 in a cell four times as large, and by 0.2 with 60% more starts, which moved a mean of six sites by 0.1. Most hardly moved, and a few by 1 eV or more. Those starts moved HSE06's vertical levels by 0.4 eV, and formation energies in both HSE06 and r²SCAN by 0.2, apart from two sites in Si₃N₄. Where we compared them, HSE06's gaps of such cells lay from about 1.5 eV under measured ones (SiO₂ and AlN) to about 1 over (Nb₂O₅), so whether a level near an edge is in a real film's gap isn't settled.", "check_against_measurements": "In HSE06, eleven vertical levels in amorphous oxides were 0.9 eV from measured absorption, photoemission and detrapping energies (root mean square), which misses our bar of 0.6, though an absorption also has the attraction that these leave out. The error in a change was 1.2 eV, against 2.1 for predicting none. HSE06's thermodynamic levels in two silicate glasses failed against redox potentials in melts: under 80% of pairs were in order, and changes were worse than predicting none. A melt compensates each charge and these cells don't, and the errors follow the defect's charge, by about 1 eV for each unit.", "definitions": "A level is the Fermi level at which two relaxed charges are equal in energy, whatever barrier lies between them. A vertical level keeps the atoms of its first charge, and has no attraction between electron and hole. Each method's edges are its own highest filled and lowest empty levels of the same cell with nothing added. They can be tail states, and they and the film's own traps can lie on the miscoordinated atoms that a fast quench leaves. U is the level at which a charge gains an electron less that at which it loses one. It is given only at sites where every carrier is on or beside the defect, and the spin on the Ti changes in both steps with no bond between anions made or broken, so its mean needn't be the difference of the mean levels. A carrier counts as spread if under about half of it lies in a sphere of 15 atoms' volume. So small a cell can't hold a shallow, hydrogen-like state. A state with no unpaired electron is spin-restricted. Each method has its own state of each charge, which is the lowest that it found, except that one with a spread carrier has to be 0.7 eV lower to count, and one with a carrier trapped elsewhere 0.5 eV. Charges that weren't tried can be lower, as the film itself can trap further carriers. A bond is any contact within 0.45 Å of the covalent radii's sum that no third atom bridges at over 80°. Formation energies have the Fermi level at the method's own valence edge, and exchange atoms with ω-Ti and ω-Zr. They leave out what the glass itself gained, where undoing the defect shows a gain. If the Ti held all the change, its formal valence would be the charge plus 4. An atom's spin or share is that in its Voronoi cell.", "charges_tried": ["+1", "0", "−1", "−2"], "site": "3 of 6", "place_angstrom": [6.79, 3.18, 3.46], "bonds_of_the_Zr_that_was_there_in_r2scan": "O at 1.92, O at 2.04, O at 2.06, O at 2.12, O at 2.35, O at 2.37 Å", "the_host_cells_atoms_by_number_of_bonds_in_r2scan": {"Al": {"4": 6, "5": 11, "6": 3}, "O": {"2": 1, "3": 41, "4": 27, "5": 1}, "Zr": {"6": 5, "7": 9, "8": 6}}, "structure_before_relaxing_made_from_the_r2scan_host": {"lattice_angstrom": [[10.714, -0.112, -0.117], [-0.111, 10.955, 0.181], [-0.117, 0.184, 10.579]], "positions_angstrom": {"Al1": [8.22, 5.97, 4.53], "Al2": [-0.12, 9.54, 8.45], "Al3": [1.67, 11.92, 8.99], "Al4": [3.03, 5.37, 9.95], "Al5": [2.36, 6.04, 5.57], "Al6": [3.88, 1.42, 3.73], "Al7": [2.24, 8.37, 7.06], "Al8": [3.09, 9.42, 4.25], "Al9": [5.32, 5.04, 1.35], "Al10": [0.44, 10.5, 5.94], "Al11": [8.19, 6.18, 1.5], "Al12": [6.21, 10.92, 4.42], "Al13": [10.07, 7.25, 6.2], "Al14": [9.05, 4.87, 7.51], "Al15": [2.43, 8.72, 9.98], "Al16": [0.48, 9.7, 2.77], "Al17": [6.4, 0.67, 9.99], "Al18": [9.58, 0.92, 4.0], "Al19": [8.04, 8.99, 10.18], "Al20": [10.27, 1.46, 7.39], "O21": [3.46, 7.43, 6.14], "O22": [1.35, 4.75, 6.34], "O23": [5.18, 2.95, 7.46], "O24": [4.55, 4.38, 10.53], "O25": [7.58, 3.0, 1.59], "O26": [10.49, 10.19, 4.18], "O27": [0.03, 1.33, 9.42], "O28": [7.52, 8.66, 8.51], "O29": [3.18, 10.85, 3.2], "O30": [9.52, 5.05, 0.88], "O31": [9.71, 9.64, 9.77], "O32": [1.08, 7.31, 6.11], "O33": [3.54, 7.08, 9.63], "O34": [7.69, 10.77, 10.78], "O35": [8.66, 0.64, 7.5], "O36": [5.28, 4.23, 2.88], "O37": [8.04, 10.95, 4.48], "O38": [4.25, 8.09, 3.63], "O39": [9.62, 4.55, 9.16], "O40": [3.62, 9.01, 1.01], "O41": [9.45, 2.41, 0.06], "O42": [1.24, 5.3, 9.75], "O43": [9.86, 9.13, 6.68], "O44": [9.32, 5.28, 5.77], "O45": [4.66, 10.03, 5.07], "O46": [3.22, 2.28, 2.34], "O47": [9.79, 1.19, 2.27], "O48": [10.56, 1.17, 5.52], "O49": [6.85, 3.41, 5.56], "O50": [5.54, 9.14, 7.09], "O51": [0.85, 3.25, 1.36], "O52": [8.86, 7.26, 0.18], "O53": [2.43, 5.87, 3.78], "O54": [8.99, 2.66, 4.07], "O55": [9.31, 3.02, 7.04], "O56": [4.94, 0.8, 0.14], "O57": [1.74, 8.62, 3.27], "O58": [7.41, 7.53, 2.46], "O59": [2.77, 5.2, 1.28], "O60": [2.07, 10.51, 10.01], "O61": [8.18, 5.06, 3.06], "O62": [6.55, 6.13, 5.12], "O63": [6.73, 2.38, 9.48], "O64": [6.9, 5.35, 0.56], "O65": [1.14, 8.31, 8.6], "O66": [1.11, 2.54, 7.71], "O67": [3.78, 1.5, 5.49], "O68": [9.22, 7.45, 4.58], "O69": [6.28, -2.27, 10.36], "O70": [6.42, 0.61, 5.99], "O71": [7.17, 8.8, 5.33], "O72": [0.19, 4.42, 3.54], "O73": [3.35, 1.3, 7.99], "O74": [9.58, 9.36, 1.94], "O75": [1.88, 2.93, 4.71], "O76": [3.47, 9.21, 8.28], "O77": [1.38, 7.54, 0.54], "O78": [9.65, 6.64, 7.86], "O79": [4.77, 6.65, 1.66], "O80": [1.06, -0.05, 1.41], "O81": [2.39, 2.13, 10.19], "O82": [5.61, 6.62, 7.51], "O83": [6.43, 9.87, 2.97], "O84": [0.66, 10.96, 7.73], "O85": [7.36, 4.45, 8.02], "O86": [3.86, 4.81, 5.86], "O87": [3.2, 4.16, 8.53], "O88": [5.94, 11.2, 8.5], "O89": [2.13, 9.81, 5.86], "O90": [5.67, 1.46, 3.52], "Zr91": [3.04, 0.32, 0.98], "Zr92": [10.71, 3.5, 5.26], "Zr93": [9.77, 0.45, 11.0], "Zr94": [5.72, 4.83, 6.61], "Zr95": [4.5, 0.0, 6.83], "Zr96": [7.2, 2.18, 7.24], "Zr97": [2.76, 7.1, 2.16], "Zr98": [7.54, 9.91, 7.02], "Zr99": [5.23, 8.06, 8.8], "Zr100": [9.63, 3.32, 2.13], "Zr101": [2.14, 3.94, 2.8], "Zr102": [8.36, 9.04, 3.54], "Zr103": [10.45, 6.58, 9.86], "Zr104": [5.53, 8.5, 1.83], "Zr105": [5.37, 7.84, 5.46], "Zr106": [7.83, 4.01, 10.19], "Zr107": [4.36, 2.7, 9.4], "Zr108": [0.49, 3.38, 9.95], "Zr109": [2.87, 3.12, 6.61], "Ti110": [6.79, 3.18, 3.46]}}, "gap_in_hse06_ev": 5.06, "gap_in_r2scan_ev": 3.94, "levels": [{"charges": "+1/0", "above_valence_edge_in_hse06_ev": 1.1, "below_conduction_edge_in_hse06_ev": 3.96, "above_valence_edge_in_r2scan_ev": 0.36, "notes_on_hse06": ["Here a carrier lies mainly on the film's atoms beyond the defect's first neighbours at charge +1, in a trap that the film has anyway or that the defect made."]}, {"charges": "0/−1", "above_valence_edge_in_hse06_ev": 3.98, "below_conduction_edge_in_hse06_ev": 1.09, "above_valence_edge_in_r2scan_ev": 3.5}, {"charges": "−1/−2", "above_valence_edge_in_hse06_ev": 4.87, "below_conduction_edge_in_hse06_ev": 0.2, "above_valence_edge_in_r2scan_ev": 4.42, "notes_on_hse06": ["Here a carrier lies mainly on the film's atoms beyond the defect's first neighbours at charge −2, in a trap that the film has anyway or that the defect made."]}], "vertical_levels": [{"from_charge": "0", "to_charge": "−1", "above_valence_edge_in_hse06_ev": 5.17, "below_conduction_edge_in_hse06_ev": -0.1, "notes_on_hse06": ["Here it lies within the conduction band."]}, {"from_charge": "−1", "to_charge": "0", "above_valence_edge_in_hse06_ev": 2.75, "below_conduction_edge_in_hse06_ev": 2.31}], "states_in_hse06": [{"charge": "+1", "unpaired_electrons": 1, "carriers": "some trapped elsewhere in the film", "lowest_of_the_charges_tried_at_fermi_levels": "below 1.10 eV", "formation_energy_in_r2scan_ev": 0.69, "correction_included_in_hse06_ev": 0.0, "bonds_of_the_added_Ti": "O at 1.73, O at 1.86, O at 1.93, O at 2.08, O at 2.33, O at 2.35 Å", "atoms_with_most_spin": [{"atom": "O75", "spin": 0.5, "from_the_added_atom_angstrom": 5.2, "bonds": "Zr at 2.10, Zr at 2.13, Zr at 2.32 Å"}, {"atom": "O22", "spin": 0.49, "from_the_added_atom_angstrom": 6.1, "bonds": "Al at 1.84, Zr at 2.10, Zr at 2.28 Å"}], "other_minima": [{"uncorrected_energy_over_this_in_hse06_ev": 0.66, "unpaired_electrons": 1, "carriers": "on or beside the defect"}, {"uncorrected_energy_over_this_in_hse06_ev": 0.71, "unpaired_electrons": 1}], "unpaired_electrons_tried_in_either_method": [1], "starts": {"HSE06": 4, "r²SCAN": 9}, "largest_force_ev_per_angstrom": 0.021, "relaxed_positions_of_atoms_that_moved_over_0.15_angstrom": {"O36": [5.48, 4.22, 2.94], "O46": [3.23, 2.51, 2.61], "O75": [1.82, 3.14, 4.91], "Zr92": [10.51, 3.47, 5.27]}}, {"charge": "0", "unpaired_electrons": 0, "lowest_of_the_charges_tried_at_fermi_levels": "above 1.10 eV and below 3.98 eV", "formation_energy_in_r2scan_ev": 1.04, "bonds_of_the_added_Ti": "O at 1.74, O at 1.86, O at 1.93, O at 2.06, O at 2.37, O at 2.37 Å", "unpaired_electrons_tried_in_either_method": [0], "starts": {"HSE06": 1, "r²SCAN": 7}, "largest_force_ev_per_angstrom": 0.028, "relaxed_positions_of_atoms_that_moved_over_0.15_angstrom": {"O36": [5.46, 4.19, 2.92]}}, {"charge": "−1", "unpaired_electrons": 1, "carriers": "on or beside the defect", "lowest_of_the_charges_tried_at_fermi_levels": "above 3.98 eV and below 4.87 eV", "formation_energy_in_r2scan_ev": 4.54, "correction_included_in_hse06_ev": 0.21, "bonds_of_the_added_Ti": "O at 1.80, O at 2.05, O at 2.08, O at 2.13, O at 2.31, O at 2.35 Å", "atoms_with_most_spin": [{"atom": "Ti110", "spin": 0.88}], "unpaired_electrons_tried_in_either_method": [1], "starts": {"HSE06": 1, "r²SCAN": 8}, "largest_force_ev_per_angstrom": 0.033}, {"charge": "−2", "unpaired_electrons": 2, "carriers": "some trapped elsewhere in the film", "lowest_of_the_charges_tried_at_fermi_levels": "above 4.87 eV", "formation_energy_in_r2scan_ev": 8.96, "correction_included_in_hse06_ev": 0.63, "bonds_of_the_added_Ti": "O at 1.80, O at 2.06, O at 2.08, O at 2.09, O at 2.33, O at 2.36 Å", "atoms_with_most_spin": [{"atom": "Ti110", "spin": 0.89}, {"atom": "Zr105", "spin": 0.35, "from_the_added_atom_angstrom": 5.2, "bonds": "O at 2.09, O at 2.10, O at 2.10, O at 2.11, O at 2.26, O at 2.33, O at 2.50 Å"}, {"atom": "Zr94", "spin": 0.3, "from_the_added_atom_angstrom": 3.6, "bonds": "O at 2.04, O at 2.05, O at 2.09, O at 2.12, O at 2.21, O at 2.27 Å"}], "other_minima": [{"uncorrected_energy_over_this_in_hse06_ev": 1.0, "unpaired_electrons": 0}], "unpaired_electrons_tried_in_either_method": [0, 2], "starts": {"HSE06": 2, "r²SCAN": 9}, "largest_force_ev_per_angstrom": 0.022}]}